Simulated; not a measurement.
{"formula": "U2SbN2", "space_group": "I4/mmm", "property": "surface energy and work function", "of": {"face": "(1 0 3)", "termination": "N, with U2Sb at 0.71 Å beneath it as cut"}, "method": {"name": "r²SCAN on a slab", "program": "dft", "known_error": "In our r²SCAN tests on four faces of Fe and Ni, work functions were 0.25 to 1.0 eV too low, and Fe's mean surface energy matched measurement; other magnets' are untested."}, "notes": ["The slab was started in the crystal's magnetic order, and no other was tried at the face.", "Its f electrons can settle in other orbitals than the crystal's, which isn't checked directly. In our tests that moved a metal's surface energy by about 0.1 J/m², and made an oxide's far too high.", "The surface stress is rough: in our test on one face of a metal, it went from 0.8 to 1.9 N/m with the mesh and the thickness.", "The moments are sizes, for each element's outermost atoms, however deep those lie. Each is within a sphere whose radius is about 0.4 of its atom's shortest bond, so a change in that bond at the face changes the value by that alone.", "The cut breaks 12.0 U–Sb (3.36 to 3.40 Å), 6.0 U–N (2.26 Å) and 6.0 U–U (3.56 to 3.59 Å) bonds per nm², for the two new faces together.", "The slab is bare and stoichiometric. A learned potential (PET-OMat) chose its cut and starting positions, from which r²SCAN relaxed it. A reconstruction may have been missed, and no other thickness was tried.", "The values leave out spin–orbit coupling.", "The remaining notes are on the crystal's structure and ground state.", "A partly filled 5f shell has several states in r²SCAN, and a calculation can end in one that is up to 0.1 eV per atom above the lowest, with another gap and another ranking of the magnetic orders. In our tests, r²SCAN's volumes for metals with moments on uranium ran from 4% too small to 7% too large. In our tests against measurement, r²SCAN bound U₂N₃ too strongly, by 0.12 to 0.15 eV per atom, though it had UN's formation energy right.", "DFT can miss strong correlation in the 5f bands of uranium, so the real states at the Fermi level may be quite different.", "r²SCAN can give a metal moments that are too large, or that the real one lacks, and can choose the wrong order."], "caution": "The crystal's structure or ground state is in some doubt; see the notes after the results.", "structure": {"cell": {"a": 3.897, "c": 12.39}, "sites": [["U", "4e", 0, 0, 0.3419], ["Sb", "2a", 0, 0, 0], ["N", "4d", 0, 0.5, 0.25]], "relaxed_in": "r²SCAN", "starting_structure": "a measured one from the Crystallography Open Database", "slab": {"atoms": 20, "thickness_A": 11.3, "surface_cell": {"a": 3.9, "b": 8.72, "gamma": 102.3}}}, "values": {"surface_energy_J_per_m2": 0.98, "work_function_eV": 3.89, "tensile_surface_stress_averaged_over_directions_N_per_m": 1.9, "outer_atoms_move_out_from_slab_middle_A": {"N": -0.04}, "moment_within_spheres_of_topmost_atoms_μB": {"U": 1.4}, "their_moment_within_spheres_in_the_crystal_μB": {"U": 1.37}}, "ground_state": {"method": "r²SCAN", "program": "dft", "energy_above_hull_meV_per_atom": 0, "magnetic_order": "ferromagnetic"}, "notes_on_the_results": {"notes": ["The remaining notes are on the crystal's structure and ground state.", "The ground state's moments on uranium are the spins alone, without the orbital moments that spin–orbit coupling brings. The real moments on uranium, and their order, may be quite different, and in many such metals they vanish.", "A distortion to a lower symmetry strains the crystal by up to 0.8%, which is averaged out in the structure that is given.", "Spin–orbit coupling takes the ground state's density of states at the Fermi level from 0.47 to 0.67 per eV per atom. So large a change may come from a sharp peak, and is then unreliable."]}, "run_times": {"this_property": ["The learned potential PET-OMat, first guess at the structure, which DFT may not use (5 atoms): 7 s on 4 vCPUs (AMD EPYC).", "The learned potential PET-OMat, screening and relaxations of candidate slabs, 3 runs (at most 96 atoms): from 26 s (1 face) to 2.2 min (12 faces) on 16 vCPUs, summing to 3.2 min.", "r²SCAN relaxation in a fixed cell, 4 runs (spin-polarised, cell with vacuum): from 56 s (20 atoms, 49 k-points, 5 steps) to 3.2 min (30 atoms, 30 k-points, 6 steps) on 16 vCPUs, summing to 7.6 min.", "r²SCAN single point, 8 runs (spin-polarised): from 44 s (10 atoms, 1,100 k-points) to 2.4 min (30 atoms, 56 k-points, cell with vacuum) on 16 vCPUs, summing to 11 min.", "Together these used 5.9 vCPU-hours.", "These runs were for 4 cuts of its faces together."]}}